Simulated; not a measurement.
{"formula": "Bi4Ge3O12", "space_group": "I-43d", "property": "the elastic constants, and the bulk, shear and Young's moduli", "method": {"name": "small strains, starting from the crystal as relaxed in vdW-DF2", "program": "VASP 6.6.1", "run_in": "vdW-DF2", "as_run": ["VASP strained the relaxed crystal, in vdW-DF2."], "in_general": "The cell is strained slightly along each independent direction, its atoms are relaxed, and the elastic constants are read from the stresses, in the ground state's own method and magnetic order. The moduli are Hill's means for a dense polycrystal at 0 K. They say how a perfect crystal gives at first, and nothing of when it yields or breaks. Our DFT code, VASP or ABINIT gives the forces and stresses, and our own scripts fit the constants to them. Outside our DFT code they also relax the atoms, and they correct VASP's stress for its cutoff."}, "notes": ["VASP strained the relaxed crystal, in vdW-DF2."], "structure": {"cell": {"a": 10.861}, "sites": [["Bi", "16c", 0.0872, 0.0872, 0.0872], ["Ge", "12a", 0.375, 0, 0.25], ["O", "48e", 0.0404, 0.1251, 0.6801]], "relaxed_in": "vdW-DF2", "starting_structure": "a measured one from the Crystallography Open Database"}, "values": {"bulk_modulus_in_GPa": 50, "shear_modulus_in_GPa": 38, "Young's_modulus_in_GPa": 91}, "notes_on_the_results": {"notes": ["Elastic constants in GPa (atoms relaxed under strains of about 1%): C₁₁ = 104, C₁₂ = 23.2, C₄₄ = 36.3.", "A polycrystal, by Hill's mean: bulk modulus 50.3 GPa, shear modulus 37.9 GPa, Young's modulus 90.9 GPa, Poisson's ratio 0.20."]}, "run_times": {"this_calculation": ["The learned potential PET-OMat, finite-difference Hessian to precondition DFT's relaxation, 3 runs (38 atoms): 10 to 20 s each on 4 vCPUs (AMD EPYC), summing to 48 s.", "VASP, vdW-DF2 relaxation in a fixed cell for the elastic constants, 3 runs (38 atoms, 3×3×3 k-mesh): from 7.8 min (2 steps) to 17 min (4 steps) on 32 vCPUs, summing to 39 min.", "Together these used 21 vCPU-hours."]}}